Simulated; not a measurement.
{"formula": "Sc2O2S", "space_group": "P6_3/mmc", "property": "point defect", "of": {"defect": "Zr on Sc's site"}, "method": {"name": "HSE06 supercell at one k-point, with the atoms held where r²SCAN left them after a search in PBEsol, and corrected for its size", "program": "VASP 6.6.1, with our DFT code for the band gap and the permittivities, and pydefect 0.10.1 for the correction", "known_error": "Twenty donors' levels were 0.13 eV from measured ones on average, but the eight deeper than 0.1 eV were 0.3 off and the worst 1.2."}, "notes": ["Charges from +1 to −1 were calculated, in a supercell of 90 atoms whose images lie 10.6 Å apart. There, at one mean-value k-point, away from Γ, VASP relaxed ten defect structures with PBEsol, and then, with r²SCAN, the best at each charge that the defect held. A relaxation stops, often at its first step in the second functional, once it is predicted to gain under 4 meV more in the first or 8 meV in the second, and that gain is counted. One that runs out of steps may have up to 50 meV left. The size correction (after Kumagai and Oba) uses a static permittivity of 15.2 to 19.6 by axis.", "VASP then ran HSE06 on four of the defect's structures and on the perfect cell, with the atoms held. Those are the states that were stable in r²SCAN or might become so, with any other spin that lay lowest in PBEsol but that neither of the two could hold, and the hybrid hasn't tested any other charge. The valence-band top is the perfect cell's highest level, moved by r²SCAN's step from its k-point to the true top, and the gap of 3.2 eV is HSE06's by our DFT code.", "Each charge's spin was chosen at a k-point that splits degenerate levels, and in PBEsol unless another came close there, so a higher one may be the true one. Only the nearest neighbours are listed, so longer bonds may be left out.", "The remaining notes are on the crystal's structure and ground state.", "The gap in r²SCAN is typically 20 to 30% too narrow, by our tests."], "caution": "Some of these results are doubtful; see the notes after them.", "values": {"host_band_gap_eV": 3.18, "stable_charges": null, "transition_levels": [{"charges": "+1/0", "above_valence_band_eV": 3.05, "below_conduction_band_eV": 0.13}, {"charges": "0/-1", "above_valence_band_eV": null, "below_conduction_band_eV": null}]}, "structure": {"cell": {"a": 3.528, "c": 12.543}, "sites": [["Sc", "4f", "1/3", "2/3", 0.1065], ["O", "4f", "1/3", "2/3", 0.5652], ["S", "2b", 0, 0, 0.25]], "relaxed_in": "r²SCAN", "starting_structure": "a measured one from the Crystallography Open Database"}, "ground_state": {"method": "r²SCAN", "program": "our DFT code", "energy_above_hull_meV_per_atom": 0, "magnetic_order": "none"}, "notes_on_the_results": {"notes": ["The study in r²SCAN has these doubts. At a charge of −1, but for the move of the conduction-band bottom to HSE06's, electrons are bound hardly more deeply than in the perfect crystal, if at all, and may lie on the host. So that charge isn't counted. Whether a charge more negative than +1 is stable isn't known, since that turns on an energy that this method can't give. The hybrid ran only on its structures, so a level beside a charge of −1 isn't settled here either.", "As the Fermi level rises through the gap, the defect's charge seems to go from +1 to 0, then −1. (+1/0) lies 3.05 eV above the valence-band top and 0.13 eV below the conduction-band bottom. (0/−1) isn't settled, and came out 3.18 eV above the valence-band top and 0.00 eV below the conduction-band bottom.", "Counting from the valence-band top, the study from r²SCAN's energies, in the same gap, has (+1/−1) at 2.88 eV. Not all of that study's levels are settled.", "At a charge of +1, it has 4 O at 2.08 to 2.15 Å and 3 S at 2.69 Å, where Sc had 4 O at 2.10 to 2.15 Å and 3 S at 2.72 Å. At a charge of 0, with one unpaired electron and 36% of the atoms' spin on one Zr, it has 4 O at 2.10 to 2.16 Å and 3 S at 2.65 to 2.72 Å, where Sc had 4 O at 2.10 to 2.15 Å and 3 S at 2.72 Å. At a charge of −1, it has 4 O at 2.10 to 2.18 Å and 3 S at 2.64 to 2.75 Å, where Sc had 4 O at 2.10 to 2.15 Å and 3 S at 2.72 Å.", "Where Zr has a partly filled d or f shell, its levels are less sure, since its structures and spins come from semilocal functionals, and a hybrid too can misplace such a shell. At a charge of −1 the extra electrons spread widely from each of the search's usual starting structures that settled in PBEsol, whose conduction band lies too low. So four distorted starting structures were relaxed again at a k-point where that band lies 0.45 eV higher. The lowest structure that kept those electrons localised was relaxed in r²SCAN at the usual k-point, and kept them there too.", "HSE06 often makes so wide a gap too narrow, by a few tenths of an eV or, in the widest, by over 2 eV, so levels may lie further from one edge or both than is given, and one just inside the true gap may be missed."]}, "run_times": {"this_property": ["Our DFT code, r²SCAN single point (10 atoms, 98 k-points): 7 s on 4 vCPUs (AMD EPYC).", "Our DFT code, HSE06 single point with band energies (10 atoms, 98 k-points, bands at 1 k-point): 37 s on 16 vCPUs (AMD EPYC).", "Our DFT code, r²SCAN single point with band energies (10 atoms, 192 k-points, bands at 4 k-points): 7 s on 4 vCPUs (AMD EPYC).", "Our DFT code, r²SCAN DFPT Γ-point phonons, permittivity and Born charges with their ground state (10 atoms, 98 k-points, further k-points of its own for the field's response): 21 s on 16 vCPUs (AMD EPYC).", "pydefect, finite-size charge corrections, 19 runs: 2 to 3 s each on 4 vCPUs, summing to 42 s.", "Its runs, timed or not, include those on the perfect crystal, and the semilocal search for the defect's structures."]}}